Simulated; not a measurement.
{"material": "amorphous SiO₂/largely crystalline HfO₂ with an oxide layer of 75% Tm and 25% In", "family": "dipole layers between amorphous silica and largely crystalline hafnia", "design": {"dopant": "Tm", "codopant": "In", "share": 25}, "added_cations_1e14_per_cm2": {"In": 1.81, "Tm": 5.44}, "method": "Learned potentials made this structure. NEP89 quenched the two films, and PET-MAD relaxed them, and then, with every mass set to 25 u, melted the middle of the stack at 5000 K, held it at 3200 K for 4.5 ps, cooled it to 1400 K in 9 ps and then to 100 K, and relaxed it. r²SCAN in our DFT code at 500 eV (PAW, Γ point, dipole correction) then relaxed it for up to 12 steps, towards 0.12 eV/Å. Atoms tagged 0 stayed where the potentials put them, and those tagged 2 moved as one body. The undoped stacks' and crystalline oxides' values were calculated beforehand in our DFT code, with the same PAW files. A threshold shift is the vacuum step of a blank, which is the same stack with a layer of HfO₂, less this stack's. The learned potential is poor for open 4f shells, so it melted Lu in place of Tm, and only the DFT relaxation tells the two apart. There Tm is trivalent, with its 4f electrons held in the core, so their levels are left out of the gap.", "check_against_measurements": "This method missed its check: for six elements, differences between mean shifts were 0.32 V off, where 0.25 was allowed and predicting no change gives 0.44. That supports a large change's direction, and not its size. The other quantities are unchecked. No measured shift was compared for In. No measured shift was compared for Tm.", "limits": "There is no silicon channel, gate metal or fixed charge, and the layer was put at the interface by hand. The potentials have no explicit long-range electrostatics. PET-MAD's energies favour large dipoles more than r²SCAN's do, so it probably exaggerates differences between layers. The slab's free faces can set its gap. The melt's height is fixed by an assumed volume for each oxide, which the added thickness mostly repeats.", "note": "This is one small glass. Its step scatters from glass to glass by 0.6 to 1.2 V, depending on the layer, so only the mean of many is a prediction. A state's shares are as our DFT code divides it among the atoms, and another division would give other shares.", "caution": "Some of these results are doubtful; see the notes after them.", "zero_of_the_shifts": "The blank only adds HfO₂ to HfO₂, which should shift nothing, yet its vacuum step lies 0.26 ± 0.05 V from that of the stack with no layer, for an unknown cause. So the zero of these shifts is unsure by about that much, and those from the blank were mostly more negative than the measured ones. This layer's mean shift is negative from the blank and positive from the stack with no layer, so the calculation doesn't show which way it moves a threshold.", "threshold_shift_of_all_cells_V": {"mean": -0.171, "standard_error": 0.075, "cells": 128, "mean_from_the_stack_with_no_layer": 0.094}, "r2SCAN": {"vacuum_step_hafnia_less_silica_eV": -1.311, "slab_gap_eV": 3.417, "highest_filled_state_shares": {"O": 0.95, "Si": 0.01, "Hf": 0.02, "In": 0.0, "Tm": 0.02}, "lowest_empty_state_shares": {"O": 0.5, "Si": 0.0, "Hf": 0.21, "In": 0.28, "Tm": 0.01}, "threshold_shift_V": -0.071, "largest_force_left_eV_per_angstrom": 0.092, "dopants": {"In": {"effective_coordination_number": 5.23, "oxygen_bond_angstrom": 2.151, "share_of_its_oxygens_on_Si": 0.27, "share_of_its_oxygens_on_Hf": 0.55}, "Tm": {"effective_coordination_number": 5.09, "oxygen_bond_angstrom": 2.205, "share_of_its_oxygens_on_Si": 0.52, "share_of_its_oxygens_on_Hf": 0.48}}, "Si_O_Si_bridges": 42, "oxygens_on_one_Si": 13, "O_O_bonds": 0}, "structure_from_the_learned_potentials": {"cell_angstrom": [10.5, 10.5, 29.0], "elements": "O O O O O O O O Si O Si O O O Si O Si O O Si O Si O O Si Si Si O O O Si O O O Si O Si O O O Si O O O O O O O O Si Si Si Si O Si O O O O Si O O Si O Si O Si O O O Si Si Hf O O Hf Hf O O O O Hf O O O O O Hf O Hf O O O O Hf O O Hf O Hf O Hf O O O O O O Hf O O O O Hf Hf Hf O Hf O O Hf O O O Hf O Hf O O O Hf Hf O O Hf O Hf O O O Hf O Hf O O O In O O O O Tm Tm O O In Tm Tm O O Tm O Tm O", "tags": "00101010110110110010100000011110010101010110100010100010111100111010101121212222121221211112112121121212221122221211212211212212212211211112121111111111111111111111", "positions_angstrom": [[5.346, 7.885, 5.456], [6.791, 5.822, 5.857], [6.361, 7.893, 9.867], [0.037, 2.566, 6.672], [6.152, 5.089, 12.502], [3.437, 4.273, 8.091], [8.132, 6.93, 11.408], [1.665, 0.792, 5.704], [3.681, 9.503, 11.092], [6.793, 0.522, 10.385], [1.586, 2.216, 6.466], [7.293, 4.916, 9.932], [0.454, 10.024, 11.333], [2.336, 8.826, 7.203], [8.072, 0.271, 9.428], [4.175, 2.461, 9.744], [7.77, 0.373, 6.305], [4.191, 5.452, 5.833], [8.568, 4.564, 12.227], [1.474, 7.513, 7.679], [7.434, 9.321, 12.029], [8.383, 5.905, 6.126], [7.542, 0.557, 7.9], [5.347, 9.317, 7.653], [9.937, 8.491, 5.916], [5.214, 8.133, 8.767], [2.143, 9.734, 5.841], [1.717, 3.81, 9.683], [0.56, 7.962, 13.308], [3.954, 8.653, 9.709], [10.161, 0.949, 11.437], [5.153, 6.782, 7.852], [8.458, 3.424, 7.992], [3.445, 3.188, 12.134], [2.932, 2.97, 8.906], [3.23, 0.575, 11.036], [5.375, 6.476, 6.255], [8.698, 8.626, 14.093], [8.534, 5.994, 7.751], [2.588, 8.747, 11.983], [9.028, 3.075, 6.494], [3.633, 0.576, 16.402], [9.931, 5.012, 9.617], [8.937, 9.77, 6.006], [1.104, 5.532, 11.513], [9.098, 7.178, 5.38], [3.725, 9.862, 5.4], [1.899, 6.135, 6.899], [9.321, 1.16, 10.031], [8.52, 4.809, 8.862], [7.638, 8.352, 10.734], [2.922, 4.879, 6.66], [5.168, 9.394, 6.024], [10.449, 7.977, 7.371], [8.214, 10.105, 13.696], [0.84, 8.941, 5.137], [5.038, 9.584, 11.946], [0.406, 2.214, 12.088], [8.534, 9.194, 9.669], [4.031, 1.993, 11.3], [6.382, 10.398, 5.591], [2.355, 1.893, 7.853], [1.192, 9.275, 12.604], [5.496, 1.706, 11.984], [4.889, 0.331, 17.387], [8.192, 1.866, 5.797], [6.25, 0.153, 11.938], [2.261, 3.598, 5.868], [1.445, 6.746, 9.186], [8.988, 4.465, 5.642], [1.01, 5.288, 9.909], [7.389, 5.405, 11.5], [3.96, 2.21, 23.438], [9.824, 1.88, 18.857], [2.671, 3.963, 23.808], [2.558, 2.245, 16.242], [1.294, 3.962, 22.338], [0.172, 9.212, 22.041], [7.952, 5.705, 21.847], [7.946, 9.207, 21.846], [4.037, 3.862, 19.773], [3.956, 9.21, 23.438], [6.54, 5.589, 18.153], [5.425, 5.711, 22.04], [5.111, 7.46, 23.859], [6.724, 3.892, 20.18], [2.698, 9.21, 21.855], [5.227, 7.172, 17.915], [0.91, 3.685, 16.647], [5.234, 3.86, 18.15], [6.294, 0.361, 16.614], [7.916, 7.459, 23.799], [7.291, 0.52, 20.001], [9.703, 9.478, 18.396], [1.294, 7.463, 22.339], [9.158, 4.278, 19.29], [2.666, 0.46, 23.809], [0.446, 3.695, 18.584], [1.546, 7.453, 20.209], [3.962, 5.71, 23.436], [7.193, 2.806, 17.696], [6.545, 3.962, 22.333], [4.193, 0.275, 20.347], [10.357, 7.463, 23.863], [5.112, 3.961, 23.86], [2.668, 7.463, 23.811], [1.951, 2.536, 14.441], [4.734, 9.337, 18.123], [9.205, 9.21, 23.43], [2.702, 5.714, 21.854], [0.174, 2.213, 22.042], [5.421, 9.212, 22.043], [1.521, 3.991, 20.244], [9.207, 2.211, 23.431], [0.652, 0.402, 18.305], [7.331, 1.911, 15.871], [5.108, 0.462, 23.862], [3.275, 1.926, 19.909], [7.915, 0.463, 23.795], [10.355, 0.461, 23.859], [0.428, 7.638, 18.449], [1.988, 2.129, 18.322], [7.918, 3.964, 23.808], [9.2, 7.126, 19.31], [6.538, 0.462, 22.33], [7.949, 2.219, 21.847], [3.176, 9.174, 19.807], [0.177, 5.713, 22.046], [10.359, 3.96, 23.861], [1.601, 0.443, 20.199], [1.292, 0.462, 22.337], [9.206, 5.709, 23.433], [6.803, 0.494, 13.532], [4.106, 3.594, 16.483], [6.541, 7.462, 22.329], [4.045, 7.368, 19.731], [2.806, 5.68, 19.715], [1.062, 10.304, 13.858], [8.771, 0.311, 15.173], [2.7, 2.208, 21.856], [7.814, 5.726, 19.718], [5.422, 2.212, 22.042], [7.974, 2.351, 19.575], [8.632, 2.795, 14.58], [6.119, 3.161, 14.851], [2.953, 5.309, 14.365], [8.105, 9.112, 19.708], [9.098, 0.658, 12.69], [4.797, 1.733, 18.372], [0.432, 7.442, 16.428], [0.731, 0.769, 16.349], [10.474, 1.74, 14.302], [10.405, 9.159, 15.272], [6.724, 7.539, 20.03], [0.25, 4.997, 14.147], [1.834, 4.049, 12.946], [9.999, 6.241, 12.731], [1.401, 5.571, 15.783], [1.837, 9.181, 18.247], [3.957, 5.628, 18.012], [4.925, 5.089, 14.768], [5.245, 6.788, 16.012], [7.18, 3.042, 13.044], [1.241, 5.699, 18.3]]}, "structure_after_r2SCAN": {"cell_angstrom": [10.5, 10.5, 29.0], "elements": "O O O O O O O O Si O Si O O O Si O Si O O Si O Si O O Si Si Si O O O Si O O O Si O Si O O O Si O O O O O O O O Si Si Si Si O Si O O O O Si O O Si O Si O Si O O O Si Si Hf O O Hf Hf O O O O Hf O O O O O Hf O Hf O O O O Hf O O Hf O Hf O Hf O O O O O O Hf O O O O Hf Hf Hf O Hf O O Hf O O O Hf O Hf O O O Hf Hf O O Hf O Hf O O O Hf O Hf O O O In O O O O Tm Tm O O In Tm Tm O O Tm O Tm O", "tags": "00101010110110110010100000011110010101010110100010100010111100111010101121212222121221211112112121121212221122221211212211212212212211211112121111111111111111111111", "positions_angstrom": [[5.346, 7.885, 5.456], [6.791, 5.822, 5.857], [6.344, 7.844, 9.863], [0.037, 2.566, 6.672], [6.163, 4.925, 12.437], [3.437, 4.273, 8.091], [8.148, 6.8, 11.334], [1.665, 0.792, 5.704], [3.73, 9.444, 11.062], [6.974, 0.509, 10.418], [1.586, 2.216, 6.466], [7.261, 4.847, 9.885], [0.565, 9.767, 11.232], [2.336, 8.826, 7.203], [8.165, 0.182, 9.374], [4.165, 2.413, 9.739], [7.77, 0.373, 6.305], [4.191, 5.452, 5.833], [8.584, 4.449, 12.144], [1.474, 7.513, 7.679], [7.488, 9.169, 11.966], [8.383, 5.905, 6.126], [7.542, 0.557, 7.9], [5.347, 9.317, 7.653], [9.937, 8.491, 5.916], [5.214, 8.133, 8.767], [2.143, 9.734, 5.841], [1.731, 3.803, 9.706], [0.767, 7.715, 13.278], [3.936, 8.636, 9.656], [10.289, 0.71, 11.344], [5.153, 6.782, 7.852], [8.458, 3.424, 7.992], [3.553, 3.124, 12.158], [2.932, 2.97, 8.906], [3.26, 0.509, 11.06], [5.375, 6.476, 6.255], [8.848, 8.276, 13.837], [8.534, 5.994, 7.751], [2.737, 8.604, 11.978], [9.028, 3.075, 6.494], [3.654, -0.031, 16.05], [9.932, 4.993, 9.597], [8.937, 9.77, 6.006], [1.054, 5.47, 11.524], [9.098, 7.178, 5.38], [3.725, 9.862, 5.4], [1.899, 6.135, 6.899], [9.498, 0.965, 9.915], [8.52, 4.809, 8.862], [7.678, 8.218, 10.656], [2.922, 4.879, 6.66], [5.168, 9.394, 6.024], [10.449, 7.977, 7.371], [8.322, 9.78, 13.496], [0.84, 8.941, 5.137], [5.127, 9.488, 11.838], [0.482, 1.999, 12.002], [8.537, 9.072, 9.575], [4.082, 1.92, 11.292], [6.382, 10.398, 5.591], [2.355, 1.893, 7.853], [1.299, 9.048, 12.535], [5.546, 1.581, 11.951], [4.885, -0.26, 17.075], [8.192, 1.866, 5.797], [6.32, 0.057, 11.886], [2.261, 3.598, 5.868], [1.437, 6.74, 9.189], [8.988, 4.465, 5.642], [1.001, 5.286, 9.92], [7.39, 5.288, 11.451], [4.0, 1.614, 23.185], [9.819, 1.292, 18.687], [2.711, 3.367, 23.555], [2.602, 1.664, 16.028], [1.334, 3.365, 22.085], [0.212, 8.616, 21.788], [7.992, 5.109, 21.594], [7.986, 8.61, 21.594], [4.062, 3.304, 19.472], [3.997, 8.614, 23.185], [6.501, 5.001, 17.918], [5.465, 5.114, 21.787], [5.151, 6.864, 23.606], [6.742, 3.308, 19.953], [2.738, 8.614, 21.602], [5.22, 6.599, 17.644], [0.788, 3.046, 16.406], [5.216, 3.298, 17.83], [6.304, -0.202, 16.333], [7.956, 6.862, 23.546], [7.273, -0.068, 19.756], [9.706, 8.913, 18.16], [1.334, 6.866, 22.087], [9.131, 3.7, 18.992], [2.706, -0.136, 23.556], [0.423, 3.104, 18.352], [1.552, 6.862, 19.958], [4.002, 5.114, 23.183], [7.135, 2.221, 17.457], [6.586, 3.365, 22.08], [4.221, -0.303, 20.076], [10.397, 6.866, 23.61], [5.153, 3.364, 23.607], [2.708, 6.867, 23.558], [2.029, 2.21, 14.281], [4.726, 8.763, 17.842], [9.245, 8.614, 23.178], [2.742, 5.118, 21.601], [0.215, 1.616, 21.789], [5.461, 8.616, 21.79], [1.542, 3.405, 19.996], [9.247, 1.615, 23.178], [0.659, -0.157, 18.136], [7.261, 1.415, 15.578], [5.148, -0.135, 23.609], [3.312, 1.36, 19.654], [7.955, -0.134, 23.542], [10.395, -0.135, 23.606], [0.41, 7.07, 18.215], [1.995, 1.565, 18.098], [7.958, 3.367, 23.555], [9.18, 6.546, 19.048], [6.578, -0.134, 22.077], [7.989, 1.623, 21.594], [3.202, 8.593, 19.55], [0.218, 5.117, 21.794], [10.4, 3.363, 23.608], [1.646, -0.135, 19.966], [1.332, -0.135, 22.085], [9.247, 5.113, 23.18], [6.923, 0.297, 13.464], [4.044, 3.068, 16.231], [6.581, 6.866, 22.076], [4.057, 6.785, 19.5], [2.811, 5.107, 19.449], [1.1, 10.093, 13.743], [8.836, -0.08, 15.008], [2.74, 1.612, 21.603], [7.797, 5.129, 19.462], [5.462, 1.616, 21.789], [7.948, 1.765, 19.312], [8.624, 2.46, 14.49], [6.12, 2.802, 14.646], [2.881, 5.028, 14.207], [8.08, 8.53, 19.443], [9.2, 0.402, 12.561], [4.746, 1.142, 18.051], [0.393, 6.922, 16.207], [0.768, 0.243, 16.193], [10.506, 1.49, 14.275], [10.527, 8.805, 15.158], [6.73, 6.948, 19.794], [0.173, 4.622, 14.038], [1.749, 3.789, 12.781], [9.945, 6.127, 12.838], [1.404, 5.022, 15.685], [1.828, 8.614, 18.009], [3.895, 5.106, 17.702], [4.873, 4.681, 14.409], [5.327, 6.273, 15.755], [7.32, 2.835, 12.909], [1.213, 5.111, 18.054]]}, "notes_on_the_results": {"known_limit": "Where our DFT code holds a lanthanide's 4f shell in the core, it uses pslibrary's PAW files with an added f projector. That projector was set by agreement with VASP, so a repeat in VASP isn't wholly independent. "}, "run_times": ["melt and quench of 2 cells with the learned potential PET-MAD, 64 runs (164 atoms): 2,062 to 6,628 s each on 4 vCPUs (AMD EPYC, Intel Xeon).", "r²SCAN relaxation in our DFT code, 128 runs (164 atoms): 166 to 1,168 s each on 16 vCPUs (AMD EPYC, Intel Xeon).", "HSE06 single point in our DFT code, 4 runs (164 atoms): 522 to 1,091 s each on 16 vCPUs (AMD EPYC, Intel Xeon)."]}